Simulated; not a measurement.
{"formula": "Gd2B4O9", "space_group": "P-1", "property": "band gap", "method": {"name": "HSE06, without phonons or spin–orbit coupling", "program": "dft"}, "notes": ["HSE06 with spin–orbit coupling isn't set up here for magnets.", "Coordinates of k are in the reciprocal axes of the conventional cell.", "The remaining notes are on the crystal's structure and ground state.", "The measured crystal that matches it was made under high pressure, and may be only metastable at normal pressure.", "r²SCAN can choose the wrong magnetic order, or give one to a crystal that really has none."], "caution": "The crystal's structure or ground state is in some doubt; see the notes after the results.", "structure": {"cell": {"a": 6.2, "b": 6.482, "c": 7.522, "alpha": 102.28, "beta": 97.06, "gamma": 102.55}, "sites": [["Gd", "2i", 0.0475, 0.0917, 0.2847], ["Gd", "2i", 0.3868, 0.6774, 0.3586], ["B", "2i", 0.1264, 0.3566, 0.6527], ["B", "2i", 0.1617, 0.6786, 0.9256], ["B", "2i", 0.2296, 0.3345, 0.981], ["B", "2i", 0.4949, 0.1487, 0.188], ["O", "2i", 0.0051, 0.7855, 0.0177], ["O", "2i", 0.0412, 0.5359, 0.7485], ["O", "2i", 0.0768, 0.8159, 0.4425], ["O", "2i", 0.2615, 0.2642, 0.7908], ["O", "2i", 0.2728, 0.5691, 0.0388], ["O", "2i", 0.2787, 0.4062, 0.5255], ["O", "2i", 0.3135, 0.864, 0.8805], ["O", "2i", 0.3604, 0.2818, 0.1401], ["O", "2i", 0.4337, 0.0482, 0.3226]], "relaxed_in": "r²SCAN", "starting_structure": "a measured one from the Crystallography Open Database"}, "values": {"band_gap_eV": 7.21, "gap_type": "indirect", "valence_top_at": "zone-boundary point k = (0, 0.5, −0.5)", "conduction_bottom_at": "zone-boundary point k = (0.5, −0.5, 0.5)", "least_direct_gap_eV": 7.27, "least_direct_gap_at": "zone-boundary point k = (0.5, −0.5, 0)", "band_gap_with_spin_orbit_eV": null}, "ground_state": {"method": "r²SCAN", "program": "dft", "energy_above_hull_meV_per_atom": 0, "band_gap_eV": 4.62, "magnetic_order": "antiferromagnetic", "kind_of_order_is_decided_in_this_method": false}, "notes_on_the_results": {"notes": ["The remaining notes are on the crystal's structure and ground state.", "The magnetic order is undecided, since the lowest states are too close to rank with confidence.", "The gap depends on the order: in r²SCAN and on the same k-points, another state, with a net moment of 7.0 μB per formula unit, has a gap that is 0.05 eV narrower."], "on_the_method": {"known_error": "In our tests on 19 crystals other than halides to which it gave over 6 eV, HSE06 missed the measured gap, mostly an edge of absorption, by 0.65 eV on average, and was usually too narrow."}}, "run_times": {"this_property": ["HSE06 single point with band energies (30 atoms, 18 k-points, bands at 9 k-points, spin-polarised): 1.8 min on 16 vCPUs (AMD EPYC)."]}}